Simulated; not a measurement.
{"formula": "GdTiO3", "space_group": "Pnma", "property": "Raman spectrum", "method": {"name": "harmonic modes at Γ, from force constants by displacements in r²SCAN+U", "program": "The DFT code, with our own scripts for the modes and their symmetries", "known_error": "In our tests on 11 magnets with a gap, ten of them with a U, half of 62 measured Raman lines were met within 1.2%, and nine in ten within 3.8%."}, "notes": ["Scattering by magnons is left out.", "The remaining notes are on the crystal's structure and ground state.", "In our tests on oxides, the gap in r²SCAN with a U missed measured ones by 0.5 eV on average, and was about as often too wide as too narrow.", "r²SCAN+U can choose the wrong magnetic order, or give one to a crystal that really has none."], "caution": "The crystal's structure or ground state is in some doubt; see the notes after the results.", "structure": {"cell": {"a": 5.747, "b": 7.658, "c": 5.39}, "sites": [["Gd", "4c", 0.0733, 0.25, 0.4778], ["Ti", "4a", 0, 0, 0], ["O", "4c", 0.4643, 0.25, 0.6157], ["O", "8d", 0.1921, 0.5551, 0.6933]], "relaxed_in": "r²SCAN+U (U = 1.4 eV on Ti)", "starting_structure": "a calculated one from the Materials Project"}, "values": {"lines_allowed_by_symmetry": 24, "strongest_line_cm-1": null, "strongest_line_percent_of_area": null, "strongest_line_efficiency_1e-9_per_cm_per_sr": null, "total_efficiency_1e-9_per_cm_per_sr": null, "lines": [{"frequency_cm-1": 106, "symmetry": "B2g", "kinetic_energy_and_motion": "Gd 96%"}, {"frequency_cm-1": 108, "symmetry": "Ag", "kinetic_energy_and_motion": "Gd 96%"}, {"frequency_cm-1": 118, "symmetry": "B3g", "kinetic_energy_and_motion": "Gd 97%"}, {"frequency_cm-1": 128, "symmetry": "Ag", "kinetic_energy_and_motion": "Gd 95%"}, {"frequency_cm-1": 132, "symmetry": "B1g", "kinetic_energy_and_motion": "Gd 92%"}, {"frequency_cm-1": 159, "symmetry": "B2g", "kinetic_energy_and_motion": "Gd 99%"}, {"frequency_cm-1": 245, "symmetry": "B1g", "kinetic_energy_and_motion": "O 96%"}, {"frequency_cm-1": 259, "symmetry": "Ag", "kinetic_energy_and_motion": "O 95%"}, {"frequency_cm-1": 279, "symmetry": "B3g", "kinetic_energy_and_motion": "O 99%"}, {"frequency_cm-1": 287, "symmetry": "B1g", "kinetic_energy_and_motion": "O 100%"}, {"frequency_cm-1": 287, "symmetry": "B2g", "kinetic_energy_and_motion": "O 99%"}, {"frequency_cm-1": 300, "symmetry": "Ag", "kinetic_energy_and_motion": "O 99%"}, {"frequency_cm-1": 317, "symmetry": "B2g", "kinetic_energy_and_motion": "O 97%"}, {"frequency_cm-1": 363, "symmetry": "B3g", "kinetic_energy_and_motion": "O 98%; stretches Ti–O"}, {"frequency_cm-1": 387, "symmetry": "Ag", "kinetic_energy_and_motion": "O 99%"}, {"frequency_cm-1": 432, "symmetry": "B3g", "kinetic_energy_and_motion": "O 100%"}, {"frequency_cm-1": 435, "symmetry": "Ag", "kinetic_energy_and_motion": "O 99%; stretches Ti–O"}, {"frequency_cm-1": 461, "symmetry": "B2g", "kinetic_energy_and_motion": "O 100%"}, {"frequency_cm-1": 482, "symmetry": "B1g", "kinetic_energy_and_motion": "O 98%; stretches Ti–O"}, {"frequency_cm-1": 502, "symmetry": "B2g", "kinetic_energy_and_motion": "O 100%"}, {"frequency_cm-1": 503, "symmetry": "Ag", "kinetic_energy_and_motion": "O 100%; stretches Ti–O"}, {"frequency_cm-1": 603, "symmetry": "B2g", "kinetic_energy_and_motion": "O 100%; stretches Ti–O"}, {"frequency_cm-1": 633, "symmetry": "B1g", "kinetic_energy_and_motion": "O 98%; stretches Ti–O"}, {"frequency_cm-1": 640, "symmetry": "B3g", "kinetic_energy_and_motion": "O 100%; stretches Ti–O"}], "optical_modes_by_where_symmetry_allows_them": {"Raman": "7Ag + 5B1g + 7B2g + 5B3g", "infrared": "9B1u + 7B2u + 9B3u", "neither Raman nor infrared": "8Au"}}, "ground_state": {"method": "r²SCAN+U", "program": "dft", "energy_above_hull_meV_per_atom": 0, "magnetic_order": "ferrimagnetic"}, "notes_on_the_results": {"notes": ["The lines' areas aren't calculated. The DFT code gives a magnet's only in a GGA, and in PBEsol without a U this one has no gap, or almost none.", "A separate calculation of its harmonic spectrum, by frozen waves, found no imaginary mode at its own wavevectors.", "The remaining notes are on the crystal's structure and ground state.", "The lowest calculated mixture of competing phases rests on the fitted energy of Ti, with which that metal's compounds are usually off by 0.1 eV for each of its atoms, and seldom by over 0.3. Alloys and other metal-rich compounds of Ti are left out in r²SCAN+U, and one of them might lower the mixture."]}, "run_times": {"this_property": ["r²SCAN+U finite-difference Γ-point phonons with their ground state (20 atoms, 96 k-points, spin-polarised): 12 min on 16 vCPUs (AMD EPYC).", "PBEsol single point (20 atoms, 36 k-points, spin-polarised): 15 s on 4 vCPUs (AMD EPYC).", "Together these used 3.3 vCPU-hours."]}}